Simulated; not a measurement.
{"formula": "Cs2ZnVS4", "space_group": "Fddd", "property": "magnetic ground state among collinear orders", "method": {"name": "r²SCAN+rVV10", "program": "dft", "known_error": "On insulators without a U in our tests, it told rightly whether a magnet has a net moment or is an antiferromagnet in 124 of 135, missed measured ordered moments by 0.4 μB on average, and gave an order to 9 of 22 that really have none. Its competing phases and elements may have used any of our builds. Put on one zero, their energies agreed within 0.13 meV per atom in nine of ten, but about one magnetic run in fifty ended in another state."}, "notes": ["The moments are spins alone, and a site's is that within a sphere whose radius is about 0.4 of its atom's shortest bond.", "Without a U, the gap in r²SCAN+rVV10 of a compound with moments on an open d shell can be several times too narrow."], "caution": "Some of these results are doubtful; see the notes after them.", "structure": {"origin_choice": 2, "cell": {"a": 5.713, "b": 13.636, "c": 24.334}, "sites": [["Cs", "16g", 0.125, 0.125, 0.3006], ["Zn", "8a", 0.125, 0.125, 0.125], ["V", "8b", 0.125, 0.125, 0.625], ["S", "32h", 0.1093, 0.2824, 0.8241]], "relaxed_in": "r²SCAN+rVV10", "starting_structure": "a calculated one from the Alexandria database"}, "values": {"magnetic_order": "antiferromagnetic", "kind_of_order_is_decided_in_this_method": true, "net_moment_μB_per_formula_unit": 0.0, "site_moments_μB": {"V": [0.88, -0.88]}, "list_of_orders": [{"order": "the ground state's order (spins opposed in all of the V–V pairs at 5.71 Å, 1/4 at 7.12 Å and half at 7.39 Å)", "energy_meV_per_magnetic_atom": -3.2}, {"order": "spins opposed in all of the V–V pairs at 5.71 Å, 3/4 at 7.12 Å and half at 7.39 Å", "energy_meV_per_magnetic_atom": -2.5}, {"order": "parallel spins", "energy_meV_per_magnetic_atom": 0}, {"order": "spins opposed in none of the V–V pairs at 5.71 Å, half at 7.12 Å and none at 7.39 Å", "energy_meV_per_magnetic_atom": 0.7}]}, "ground_state": {"method": "r²SCAN+rVV10", "program": "dft", "energy_above_hull_meV_per_atom": 48}, "notes_on_the_results": {"notes": ["By their coarse meshes of k-points, the list's energies can be several meV off.", "Spins are opposed in all of the V–V pairs at 5.71 Å and in 1/4 at 7.12 Å. The spins form (111) layers 1.3 to 3.9 Å apart, two up and two down.", "This is the lowest state found from seven collinear starts. The list's distances and energies, per V, are from rougher runs with fewer k-points, on the structure relaxed from parallel spins. With the full k-points, and relaxed only where that promised a gain, this state lies 3.2 meV per V below parallel spins. Relaxing this order promised next to no gain, so its structure is the one to which the parallel start relaxed. The list leaves out further states, from +0.7 up. In the list, the states at 0 and +0.7 are metals."]}}